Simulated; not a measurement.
{"formula": "Y2Fe2Ir3B4", "space_group": "Fmmm", "property": "magnetic ground state among collinear orders", "method": {"name": "r²SCAN", "program": "dft", "known_error": "On metals of V to Ni other than oxides and halides in our tests, it told rightly whether a magnet has a net moment or is an antiferromagnet in 82 of 96, made strong magnets' net moments 14% too large on average, and gave moments to 13 of 22 that have no magnetic order. Its competing phases and elements may have used any of our builds. Put on one zero, their energies agreed within 0.13 meV per atom in nine of ten, but about one magnetic run in fifty ended in another state."}, "notes": ["The moments are spins alone, and a site's is that within a sphere whose radius is about 0.4 of its atom's shortest bond.", "The values with spin–orbit coupling rest on a further run, with no atom moved and the spins started along c. All the others leave it out.", "r²SCAN puts the magnetic metals Cr, Fe and Co too low in energy beside many of their compounds, so one that has been made can seem unstable, most of all where that element is among its competing phases.", "Plain r²SCAN's moments in the antiferromagnetic metals that we tested were about right where the measured ones are large, but 1 to 2 μB too high where those are about 2 μB or less. Plain r²SCAN also gives moments, small or large, to many metals that have no magnetic order."], "caution": "Some of these results are doubtful; see the notes after them.", "values": {"magnetic_order": "antiferromagnetic", "kind_of_order_is_decided_in_this_method": true, "net_moment_μB_per_formula_unit": 0.0, "site_moments_μB": {"Fe": [2.29, -2.29], "B": [0.06, -0.06]}, "with_spin_orbit": {"sizes_of_spin_moments_μB": {"Fe": 2.29}}, "without_it_on_the_same_k_points": {"sizes_of_spin_moments_μB": {"Fe": 2.29}}, "list_of_orders": [{"order": "the ground state's order (spins opposed in none of the Fe–Fe pairs at 2.66 Å, all at 4.88 Å and none at 5.69 Å)", "energy_meV_per_magnetic_atom": -12.9}, {"order": "parallel spins", "energy_meV_per_magnetic_atom": 0}, {"order": "spins opposed in all of the Fe–Fe pairs at 2.66 Å, none at 4.88 Å and none at 5.69 Å", "energy_meV_per_magnetic_atom": 25}, {"order": "spins opposed in none of the Fe–Fe pairs at 2.66 Å, all at 4.88 Å and all at 5.69 Å", "energy_meV_per_magnetic_atom": 30}]}, "structure": {"cell": {"a": 5.33, "b": 9.733, "c": 11.403}, "sites": [["Y", "8i", 0, 0, 0.358], ["Fe", "8e", 0.25, 0.25, 0], ["Ir", "4a", 0, 0, 0], ["Ir", "8f", 0.25, 0.25, 0.25], ["B", "16m", 0, 0.162, 0.1275]], "relaxed_in": "r²SCAN", "starting_structure": "a calculated one from the Open Quantum Materials Database"}, "ground_state": {"method": "r²SCAN", "program": "dft", "energy_above_hull_meV_per_atom": 42}, "notes_on_the_results": {"notes": ["By their coarse meshes of k-points, the list's energies can be several meV off.", "Spins are parallel out to 2.67 Å, and opposed in all of the Fe–Fe pairs at 4.87 Å and in none at 5.33 Å. The spins form alternating (010) layers, 4.9 Å apart.", "This is the lowest state found from 15 collinear starts. The list's distances and energies, per Fe, are from rougher runs with fewer k-points, on the structure relaxed from parallel spins. With the two compared states relaxed and with the full k-points, this state lies 12.6 meV per Fe below parallel spins. The list leaves out further states, from +37 up."]}}